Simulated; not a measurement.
{"formula": "Ba3SrNb2O9", "space_group": "P-3m1", "property": "relaxed structure and formation energy", "method": {"name": "r²SCAN", "program": "dft", "known_error": "On oxides and halides in our tests, it missed measured formation enthalpies by 0.07 eV per atom and volumes by 1% on average. Its competing phases and elements may have used one too. Put on one zero, their energies agreed within 0.13 meV per atom in nine of ten, but about one magnetic run in fifty ended in another state."}, "notes": ["A learned potential took the relaxation's first steps, and DFT finished it. No distortion of lower symmetry was looked for, except any that an order of spins or orbitals brings, so the crystal may be unstable against one.", "The hull is built from a list of measured and predicted phases of these elements, in the same method. Most of those were relaxed by a learned potential and then loosely by DFT, which in a few left the potential's cell as it was.", "In our tests the cohesive energies of 22 transition metals missed by 0.4 eV per atom on average, and a compound carries its elements' errors in proportion.", "A label such as Ba1 counts that element's sites, in the structure's order.", "The formation energy is relative to bcc Ba, fcc Sr (ferromagnetic in r²SCAN, unlike the real metal; the moments lower that metal by about 8 meV per Sr atom), bcc Nb and O₂ molecules.", "A real form can lie above another if it is made at high pressure or temperature. DFT can also misrank two forms, as r²SCAN puts rutile above anatase, and hcp Co above bcc.", "In a wide-gap oxide of Ti, V, Nb, Ta, Mo or W, the gap in r²SCAN is typically 0 to 15% below the measured edge of absorption, by our tests."], "structure": {"cell": {"a": 5.958, "c": 7.643}, "sites": [["Ba", "1a", 0, 0, 0], ["Ba", "2d", "1/3", "2/3", 0.2972], ["Sr", "1b", 0, 0, 0.5], ["Nb", "2d", "1/3", "2/3", 0.8322], ["O", "3e", 0.5, 0, 0], ["O", "6i", 0.1771, 0.8229, 0.7023]], "relaxed_in": "r²SCAN", "before_relaxation": {"source": "a calculated one from the Materials Project", "space_group": "P-3m1", "cell": {"a": 6.049, "c": 7.699}, "sites": [["Ba", "1a", 0, 0, 0], ["Ba", "2d", "1/3", "2/3", 0.2998], ["Sr", "1b", 0, 0, 0.5], ["Nb", "2d", "1/3", "2/3", 0.8316], ["O", "3e", 0.5, 0, 0], ["O", "6i", 0.1772, 0.8228, 0.6993]]}}, "values": {"formation_energy_eV_per_atom": -3.177, "energy_above_hull_meV_per_atom": 8, "cohesive_energy_eV_per_atom": 6.27, "band_gap_eV": 3.46, "gap_is_direct": false, "least_direct_gap_eV": 3.51, "density_g_per_cm3": 5.86, "volume_Å3_per_atom": 15.67, "magnetic_order": "none", "dimensions_of_bonding": 3, "is_polar": false, "nearest_neighbours_Å": {"Nb–O": 1.89, "Sr–O": 2.39, "Ba–O": 2.85}, "neighbours": {"Ba1": "12 O (6 at 2.92 and 6 at 2.98 Å) [BaO₁₂ cuboctahedron]", "Ba2": "12 O (3 at 2.85, 6 at 2.98 and 3 at 3.49 Å) [BaO₁₂ cuboctahedron]", "Sr": "6 O at 2.39 Å [SrO₆ octahedron, angles 83 to 97°]", "Nb": "6 O (3 at 1.89 and 3 at 2.15 Å) [NbO₆ octahedron, uneven bonds, angles 88 to 95°]", "O1": "2 Nb at 2.15 Å (180° apart) and 4 Ba (2 at 2.85 and 2 at 2.98 Å)", "O2": "1 Nb at 1.89 Å, 1 Sr at 2.39 Å and 4 Ba (1 at 2.92, 2 at 2.98 and 1 at 3.49 Å)"}, "shortest_distances_of_other_pairs_Å": {"Ba–Nb": 3.55, "Ba–Sr": 3.77}, "lowest_mixture_of_other_formulas": [{"formula": "Ba5Nb4O15", "space_group": "P-3m1", "share_of_atoms": 0.533, "formation_energy_eV_per_atom": -3.21, "structure_is_from": "the Materials Project"}, {"formula": "Ba4Nb2O9", "space_group": "P6_3/m", "share_of_atoms": 0.333, "formation_energy_eV_per_atom": -3.145, "structure_is_from": "the Materials Project"}, {"formula": "SrO", "space_group": "Fm-3m", "share_of_atoms": 0.133, "formation_energy_eV_per_atom": -2.976, "structure_is_from": "the Materials Project"}], "energy_above_that_mixture_meV_per_atom": -20}, "measured": ["Measured on Ba3SrNb2O9 (P63/mmc): volume 16.33 Å³/atom (diffraction)."], "notes_on_the_results": {"notes": ["Through its 12 O, Ba1 shares faces with 6 Ba, 2 Sr and 6 Nb, and corners with 12 Ba. Through its 12 O, Ba2 shares faces with 6 Ba, 3 Sr and 5 Nb, and corners with 12 Ba. Through its 6 O, Sr shares faces with 8 Ba, and corners with 6 Nb. Through its 6 O, Nb shares faces with 8 Ba, and corners with 3 Sr and 3 Nb (Nb–O–Nb 180°).", "The crystal lies 8 meV per atom above another structure of this formula, a measured one (COD 2020161) in space group P6_3/m. That structure has a formation energy of −3.185 eV per atom and 16.5 Å³ per atom, and is listed with 30 atoms in its primitive cell. On its own mesh of k-points, that structure's gap is 4.1 eV in r²SCAN.", "The relaxed crystal is itself among the listed phases, one from the Materials Project, and the Materials Project or the COD lists a sample in its space group.", "No moments survive from a start with parallel spins.", "The band gap is indirect, from A to Γ. The least direct gap lies at Γ."]}, "run_times": {"relaxation_and_ground_state": ["r²SCAN single point, 2 runs (15 atoms): 9 s (36 k-points, spin-polarised) and 11 s (240 k-points) on 4 vCPUs (AMD EPYC).", "r²SCAN relaxation (15 atoms, 36 k-points, 6 steps): 10 s on 4 vCPUs (AMD EPYC).", "r²SCAN single point with band energies, 2 runs (15 atoms, 36 k-points): 8 s (bands at 8 k-points) and 9 s (bands at 39 k-points) on 4 vCPUs (AMD EPYC).", "Together these used 3.1 vCPU-minutes."]}}